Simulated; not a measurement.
{"formula": "MnReO4", "space_group": "P2/c", "property": "band gap", "method": {"name": "HSE06, without phonons or spin–orbit coupling", "program": "dft", "known_error": "In our tests on 44 magnetic insulators of 3d metals, HSE06 missed the measured gap, mostly an edge of absorption, by 0.7 eV on average, and was usually too wide."}, "notes": ["Whether the gap is direct is judged in the zone of the magnetic cell, which is twice as large as the crystal's primitive cell and folds its bands.", "Spin–orbit coupling, which is left out, may change this gap.", "An atomic sphere holds only a third to three quarters of a 4d or 5d ion's spin.", "The remaining notes are on the crystal's structure and ground state.", "The measured crystal that matches it was made under high pressure, and may be only metastable at normal pressure.", "The magnetic orders were compared without spin–orbit coupling, which is strong on Re, and can change which is lowest.", "r²SCAN+U can choose the wrong magnetic order, or give one to a crystal that really has none."], "caution": "Some of these results are doubtful; see the notes after them.", "structure": {"cell": {"a": 4.751, "b": 5.618, "c": 5.143, "beta": 93.07}, "sites": [["Mn", "2e", 0, 0.1719, 0.25], ["Re", "2f", 0.5, 0.6657, 0.25], ["O", "4g", 0.2385, 0.1338, 0.6096], ["O", "4g", 0.2934, 0.3891, 0.0647]], "relaxed_in": "r²SCAN+U (U = 1.7 eV on Mn)", "starting_structure": "a measured one from the Crystallography Open Database"}, "values": {"band_gap_eV": 1.51, "gap_type": "indirect", "least_direct_gap_eV": 1.61, "band_gap_with_spin_orbit_eV": null, "sizes_of_the_largest_moments_within_atomic_spheres_μB": {"Mn": 4.12, "Re": 0.36}}, "ground_state": {"method": "r²SCAN+U", "program": "dft", "energy_above_hull_meV_per_atom": 5, "band_gap_eV": 0.44, "band_gap_with_spin_orbit_eV": 0.42, "magnetic_order": "antiferromagnetic"}, "notes_on_the_results": {"notes": ["HSE06 can hold up moments and open a false gap in a compound of a 4d or 5d metal that is really a metal, as many ruthenates and molybdates are.", "HSE06 with spin–orbit coupling isn't set up here for magnets. The change that the coupling makes in r²SCAN+U would leave a gap of 1.50 eV, but what it does to this partly filled shell there needn't hold in HSE06.", "The remaining notes are on the crystal's structure and ground state.", "In its magnetic order, a distortion strains the crystal by up to 1.9% and shifts atoms by up to 0.08 Å, which is averaged out in the structure that is given."]}, "run_times": {"this_property": ["HSE06 single point with band energies (24 atoms, 24 k-points, bands at 6 k-points, spin-polarised): 64 s on 16 vCPUs (AMD EPYC)."]}}